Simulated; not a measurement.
{"material": "amorphous SiO₂/largely crystalline HfO₂ with an oxide layer of Al, at 3.6×10¹⁴ cations/cm²", "family": "thinner and thicker dipole layers between amorphous silica and largely crystalline hafnia", "design": {"dopant": "Al", "codopant": null, "share": 50, "cations": 4}, "added_cations_1e14_per_cm2": {"Al": 3.63}, "method": "Learned potentials made this structure. NEP89 quenched the two films, and PET-MAD relaxed them, and then, with every mass set to 25 u, melted the middle of the stack at 5000 K, held it at 3200 K for 4.5 ps, cooled it to 1400 K in 9 ps and then to 100 K, and relaxed it. r²SCAN at 500 eV (PAW, Γ point, dipole correction) then relaxed it for up to 12 steps, towards 0.12 eV/Å. Atoms tagged 0 stayed where the potentials put them, and those tagged 2 moved as one body. The undoped stacks' and crystalline oxides' values were calculated beforehand in the DFT code, with the same PAW files. A threshold shift is the vacuum step of a blank, which is the same stack with a layer of HfO₂, less this stack's. The blank's layer has as many cations as this one. What HSE06 adds to the blank is taken from a blank with eight. No cell was tested for whether bonds still join the silica to the hafnia.", "check_against_measurements": "At this dose the method failed its check. With La, Al and Y, mean shifts from the blank were 0.165 V off, where predicting no shift gives 0.166, though the three came out in the measured order. From the stack with no layer, which wasn't the check's zero, they were 0.05 V off. The measured values were interpolated or scaled from other doses, and the other elements and quantities are unchecked at this one. Measured with Al alone, in other stacks: +40 mV for each 10¹⁴/cm² (Suarez-Segovia et al., IEEE Electron Device Letters), and +0.12 V for 0.56 nm of its oxide (Zheng et al., IEEE Transactions on Electron Devices, 2022).", "limits": "There is no silicon channel, gate metal or fixed charge, and the layer was put at the interface by hand. The potentials have no explicit long-range electrostatics. PET-MAD's energies favour large dipoles more than r²SCAN's do, so it probably exaggerates differences between layers. The slab's free faces can set its gap. The melt's height is fixed by an assumed volume for each oxide, which the added thickness mostly repeats.", "note": "This is one small glass. Its step scatters from glass to glass by 0.6 to 1.2 V, depending on the layer, so only the mean of many is a prediction. A state's shares are as the DFT code divides it among the atoms, and another division would give other shares.", "zero_of_the_shifts": "The blank only adds HfO₂ to HfO₂, which should shift nothing, yet its vacuum step lies 0.21 ± 0.05 V from that of the stack with no layer, for an unknown cause. So the zero of these shifts is unsure by about that much, and those from the blank were mostly more negative than the measured ones.", "threshold_shift_of_all_cells_V": {"mean": 0.254, "standard_error": 0.081, "cells": 128, "mean_from_the_stack_with_no_layer": 0.468}, "r2SCAN": {"vacuum_step_hafnia_less_silica_eV": -0.769, "slab_gap_eV": 3.926, "highest_filled_state_shares": {"Si": 0.0, "O": 0.95, "Hf": 0.05, "Al": 0.0}, "lowest_empty_state_shares": {"Si": 0.01, "O": 0.49, "Hf": 0.45, "Al": 0.05}, "threshold_shift_V": -0.243, "largest_force_left_eV_per_angstrom": 0.073, "dopants": {"Al": {"effective_coordination_number": 4.1, "oxygen_bond_angstrom": 1.792, "share_of_its_oxygens_on_Si": 0.36, "share_of_its_oxygens_on_Hf": 0.79}}, "Si_O_Si_bridges": 45, "oxygens_on_one_Si": 6, "O_O_bonds": 0}, "structure_from_the_learned_potentials": {"cell_angstrom": [10.5, 10.5, 27.0], "elements": "Si O Si Si Si O O O O Si O O Si O O O O O Si O O Si O O Si Si O Si O Si O O O O Si O O Si O Si O O O Si Si O Si Si Si O Si O O O Si O O O O O O O O Si O O O O O Si O O Hf O Hf O O O O O O Hf O O O Hf Hf O Hf O O Hf Hf Hf O O Hf O Hf O O Hf Hf Hf O Hf O O O Hf O O Hf Hf Hf O O O O O O Hf O O Hf O O O O O O O O O O Hf O O Hf Hf O O O O O Al Al O Al O O O Al O", "tags": "0000100111000100000111001101100111011011100001101100001110011011110010002212121222122121222221112111211221222211221221211221112222211111121111111111111111", "positions_angstrom": [[8.664, 9.329, 6.009], [10.185, 8.838, 5.948], [7.684, 6.596, 5.862], [7.259, 2.282, 8.288], [8.779, 8.335, 10.856], [2.057, 10.131, 5.93], [5.978, 1.662, 7.494], [2.76, 5.5, 11.226], [4.554, 7.189, 12.369], [2.842, 2.358, 8.875], [9.453, 3.037, 5.015], [3.985, 9.291, 7.405], [4.941, 5.082, 6.035], [10.185, 0.06, 9.117], [10.035, 4.465, 7.264], [1.264, 8.725, 7.994], [8.048, 9.364, 7.529], [1.68, 3.224, 8.061], [7.469, 8.053, 8.329], [1.246, 8.956, 13.432], [3.762, 7.424, 9.666], [4.007, 0.447, 10.77], [6.226, 5.941, 5.519], [8.746, 0.332, 5.399], [5.265, 4.442, 9.022], [4.116, 6.456, 10.988], [8.416, 2.32, 7.173], [9.08, 0.67, 10.158], [4.097, 3.326, 9.121], [5.539, 1.998, 5.948], [4.389, 0.881, 5.678], [0.279, 5.852, 12.003], [10.046, 7.998, 9.886], [7.778, 1.273, 9.446], [3.386, 0.126, 6.72], [2.793, 1.503, 10.304], [0.611, 4.867, 9.735], [2.026, 5.938, 5.883], [8.771, 9.929, 11.196], [1.754, 9.898, 12.188], [6.732, 3.695, 8.91], [6.88, 1.986, 5.026], [7.811, 8.13, 5.261], [4.512, 8.522, 8.706], [0.859, 4.606, 8.178], [9.718, 1.894, 10.999], [0.128, 2.186, 12.294], [1.22, 8.806, 6.372], [1.282, 4.882, 11.209], [5.226, 5.402, 10.332], [9.922, 4.499, 5.635], [8.8, 5.603, 5.24], [1.813, 5.718, 7.484], [5.887, 7.891, 8.188], [9.474, 6.199, 12.831], [1.114, 3.409, 11.918], [3.33, 10.166, 12.103], [4.932, 5.23, 7.639], [3.539, 5.602, 5.417], [1.421, 9.425, 10.689], [0.886, 0.748, 12.697], [0.9, 5.006, 5.119], [4.56, 9.839, 9.738], [0.532, 9.18, 9.354], [7.534, 8.037, 9.918], [5.843, 9.824, 13.648], [4.967, 3.49, 5.724], [1.839, 7.519, 5.63], [10.078, 6.812, 14.21], [8.409, 1.913, 5.602], [7.998, 6.759, 7.477], [3.024, 1.074, 7.963], [6.294, 5.292, 20.459], [7.406, 3.542, 20.168], [1.264, 0.02, 17.429], [10.127, 0.04, 19.971], [7.682, 3.758, 15.59], [7.736, 1.793, 21.982], [3.134, 0.636, 17.416], [4.927, 1.79, 21.934], [10.126, 3.535, 19.967], [3.63, 0.04, 21.558], [4.845, 4.736, 16.065], [2.157, 0.039, 20.166], [7.407, 0.045, 20.169], [9.49, 5.174, 15.473], [1.042, 1.79, 20.448], [8.74, 6.216, 16.905], [1.044, 8.79, 20.45], [2.485, 8.791, 21.98], [2.485, 1.792, 21.974], [8.882, 3.54, 21.556], [1.044, 5.288, 20.449], [6.174, 3.635, 16.993], [1.428, 1.038, 15.568], [8.763, 9.944, 14.096], [6.295, 8.794, 20.457], [6.209, 7.336, 15.619], [6.956, 7.2, 17.451], [4.433, 9.381, 15.913], [4.878, 0.043, 19.974], [2.954, 5.22, 15.762], [0.014, 10.382, 14.674], [8.881, 0.042, 21.557], [7.738, 5.291, 21.985], [0.744, 3.578, 17.873], [10.179, 1.791, 21.927], [4.928, 5.291, 21.933], [2.156, 7.04, 20.167], [6.291, 1.793, 20.458], [4.992, 2.064, 16.519], [9.677, 2.353, 13.609], [3.63, 7.039, 21.559], [3.628, 3.54, 21.558], [8.136, 10.448, 17.902], [10.124, 7.039, 19.967], [4.928, 8.79, 21.93], [2.564, 3.856, 14.541], [2.485, 5.29, 21.979], [6.248, 9.01, 18.26], [0.834, 1.691, 18.4], [8.884, 7.04, 21.558], [7.738, 8.796, 21.984], [10.276, 3.594, 16.218], [3.131, 2.156, 15.585], [2.537, 3.725, 17.125], [4.877, 7.04, 19.974], [10.18, 5.288, 21.924], [4.877, 3.54, 19.975], [2.157, 3.542, 20.162], [10.18, 8.785, 21.926], [0.618, 8.851, 15.894], [8.678, 8.442, 17.904], [0.925, 6.21, 16.084], [4.002, 1.522, 14.033], [10.408, 7.259, 17.792], [6.467, 5.344, 18.167], [7.406, 7.044, 20.174], [5.068, 0.113, 17.364], [4.836, 8.143, 14.408], [5.233, 1.248, 11.416], [1.12, 8.733, 18.361], [6.738, 1.566, 18.271], [8.685, 4.867, 13.464], [0.701, 5.481, 18.425], [1.217, 7.577, 14.79], [5.338, 1.012, 13.112], [8.608, 7.33, 12.103], [7.225, 0.008, 14.524], [6.987, 10.48, 16.25], [9.709, 0.336, 16.737], [6.934, 1.688, 13.776], [8.081, 3.018, 14.011], [2.983, 7.12, 14.795]]}, "structure_after_r2SCAN": {"cell_angstrom": [10.5, 10.5, 27.0], "elements": "Si O Si Si Si O O O O Si O O Si O O O O O Si O O Si O O Si Si O Si O Si O O O O Si O O Si O Si O O O Si Si O Si Si Si O Si O O O Si O O O O O O O O Si O O O O O Si O O Hf O Hf O O O O O O Hf O O O Hf Hf O Hf O O Hf Hf Hf O O Hf O Hf O O Hf Hf Hf O Hf O O O Hf O O Hf Hf Hf O O O O O O Hf O O Hf O O O O O O O O O O Hf O O Hf Hf O O O O O Al Al O Al O O O Al O", "tags": "0000100111000100000111001101100111011011100001101100001110011011110010002212121222122121222221112111211221222211221221211221112222211111121111111111111111", "positions_angstrom": [[8.664, 9.329, 6.009], [10.185, 8.838, 5.948], [7.684, 6.596, 5.862], [7.259, 2.282, 8.288], [8.805, 8.455, 10.842], [2.057, 10.131, 5.93], [5.978, 1.662, 7.494], [2.872, 5.576, 11.21], [4.744, 7.297, 12.272], [2.863, 2.374, 8.863], [9.453, 3.037, 5.015], [3.985, 9.291, 7.405], [4.941, 5.082, 6.035], [10.25, 0.145, 9.102], [10.035, 4.465, 7.264], [1.264, 8.725, 7.994], [8.048, 9.364, 7.529], [1.68, 3.224, 8.061], [7.469, 8.053, 8.329], [1.424, 9.119, 13.342], [3.762, 7.44, 9.644], [4.145, 0.51, 10.713], [6.226, 5.941, 5.519], [8.746, 0.332, 5.399], [5.288, 4.455, 9.012], [4.226, 6.522, 10.971], [8.416, 2.32, 7.173], [9.16, 0.772, 10.15], [4.113, 3.347, 9.092], [5.539, 1.998, 5.948], [4.389, 0.881, 5.678], [0.423, 6.064, 11.903], [10.086, 8.105, 9.906], [7.83, 1.334, 9.462], [3.386, 0.126, 6.72], [2.878, 1.535, 10.296], [0.653, 4.924, 9.723], [2.026, 5.938, 5.883], [8.813, 10.043, 11.178], [1.921, 10.034, 12.095], [6.748, 3.706, 8.885], [6.88, 1.986, 5.026], [7.811, 8.13, 5.261], [4.512, 8.522, 8.706], [0.859, 4.606, 8.178], [9.827, 1.998, 10.971], [0.275, 2.31, 12.24], [1.22, 8.806, 6.372], [1.386, 5.012, 11.166], [5.292, 5.435, 10.293], [9.922, 4.499, 5.635], [8.8, 5.603, 5.24], [1.813, 5.718, 7.484], [5.887, 7.891, 8.188], [9.646, 6.398, 12.773], [1.228, 3.555, 11.888], [3.503, 10.258, 12.061], [4.932, 5.23, 7.639], [3.539, 5.602, 5.417], [1.547, 9.52, 10.623], [1.084, 0.901, 12.593], [0.9, 5.006, 5.119], [4.637, 9.856, 9.704], [0.584, 9.256, 9.348], [7.567, 8.104, 9.913], [6.169, 10.114, 13.516], [4.967, 3.49, 5.724], [1.839, 7.519, 5.63], [10.284, 7.052, 14.108], [8.409, 1.913, 5.602], [7.998, 6.759, 7.477], [3.024, 1.074, 7.963], [6.843, 5.794, 20.278], [7.954, 4.044, 19.988], [1.671, 0.497, 17.318], [10.676, 0.542, 19.79], [7.983, 4.072, 15.553], [8.285, 2.295, 21.802], [3.551, 1.063, 17.261], [5.476, 2.292, 21.754], [10.675, 4.037, 19.786], [4.178, 0.542, 21.377], [5.232, 5.186, 16.032], [2.706, 0.541, 19.985], [7.956, 0.547, 19.988], [9.741, 5.478, 15.42], [1.591, 2.292, 20.267], [9.184, 6.612, 16.874], [1.593, 9.292, 20.27], [3.034, 9.293, 21.8], [3.034, 2.294, 21.793], [9.43, 4.042, 21.375], [1.593, 5.79, 20.268], [6.507, 4.029, 16.98], [1.851, 1.259, 15.374], [9.061, 10.178, 14.017], [6.844, 9.296, 20.276], [6.65, 7.743, 15.547], [7.427, 7.637, 17.368], [4.863, 9.748, 15.869], [5.427, 0.545, 19.794], [3.359, 5.563, 15.583], [0.3, 10.623, 14.622], [9.43, 0.544, 21.377], [8.287, 5.793, 21.804], [1.158, 4.084, 17.721], [10.728, 2.293, 21.746], [5.477, 5.793, 21.753], [2.705, 7.542, 19.986], [6.84, 2.295, 20.277], [5.371, 2.474, 16.326], [9.912, 2.502, 13.602], [4.179, 7.541, 21.378], [4.176, 4.042, 21.377], [8.538, 10.878, 17.729], [10.673, 7.541, 19.786], [5.477, 9.292, 21.75], [3.082, 4.199, 14.325], [3.034, 5.792, 21.799], [6.757, 9.503, 18.112], [1.322, 2.196, 18.232], [9.433, 7.542, 21.378], [8.287, 9.298, 21.804], [10.576, 3.924, 16.148], [3.502, 2.48, 15.381], [2.912, 4.048, 16.885], [5.426, 7.542, 19.793], [10.728, 5.79, 21.743], [5.426, 4.042, 19.794], [2.706, 4.044, 19.982], [10.729, 9.287, 21.746], [0.873, 9.031, 15.804], [9.154, 8.913, 17.735], [1.272, 6.428, 15.852], [4.345, 1.768, 13.852], [10.901, 7.724, 17.569], [6.934, 5.794, 18.059], [7.955, 7.546, 19.993], [5.478, 0.585, 17.263], [5.186, 8.502, 14.409], [5.408, 1.347, 11.226], [1.63, 9.191, 18.189], [7.148, 2.08, 18.113], [8.919, 5.047, 13.405], [1.327, 5.998, 18.242], [1.506, 7.814, 14.643], [5.666, 1.282, 12.919], [8.671, 7.468, 12.101], [7.544, 0.332, 14.375], [7.371, 10.967, 16.102], [10.13, 0.728, 16.575], [7.231, 1.99, 13.592], [8.358, 3.309, 13.963], [3.323, 7.523, 14.732]]}, "run_times": ["melt and quench of 2 cells with the learned potential PET-MAD, 64 runs (154 atoms): 1,910 to 7,190 s each on 4 vCPUs (AMD EPYC, Intel Xeon).", "r²SCAN relaxation, 128 runs (154 atoms): 103 to 840 s each on 16 vCPUs (AMD EPYC, Intel Xeon).", "HSE06 single point, 4 runs (154 atoms): 361 to 595 s each on 16 vCPUs (AMD EPYC)."]}